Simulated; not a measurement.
{"formula": "ScMg4Zr", "space_group": "Pmmm", "property": "magnetic ground state among collinear orders", "method": {"name": "r²SCAN", "program": "dft", "known_error": "On metals with no moment on V to Ni or in an f shell in our tests, it told rightly whether a magnet has a net moment or is an antiferromagnet in 4 of 7, gave moments to 7 of 18 that have no magnetic order, and made weak magnets' moments several times too large. Its competing phases and elements may have used any of our builds. Put on one zero, their energies agreed within 0.13 meV per atom in nine of ten, but about one magnetic run in fifty ended in another state."}, "notes": ["The moments are spins alone, and a site's is that within a sphere whose radius is about 0.4 of its atom's shortest bond.", "The polarisation is averaged over about 0.1 eV."], "caution": "Some of these results are doubtful; see the notes after them.", "structure": {"cell": {"a": 3.129, "b": 5.02, "c": 8.7}, "sites": [["Sc", "1a", 0, 0, 0], ["Mg", "2s", 0.5, 0, 0.335], ["Mg", "2t", 0.5, 0.5, 0.1679], ["Zr", "1g", 0, 0.5, 0.5]], "relaxed_in": "r²SCAN", "starting_structure": "a calculated one from the Alexandria database"}, "values": {"magnetic_order": "ferromagnetic", "kind_of_order_is_decided_in_this_method": false, "net_moment_μB_per_formula_unit": 1.02, "magnetisation_T": 0.087, "site_moments_μB": {"Sc": 0.24, "Zr": 0.26}, "spin_polarisation_at_fermi_level_percent": 9, "list_of_orders": [{"order": "parallel spins (0.1 μB on Zr)", "energy_meV_per_magnetic_atom": 0}, {"order": "another order (no moment on Zr)", "energy_meV_per_magnetic_atom": 2.7}, {"order": "no moments", "energy_meV_per_magnetic_atom": 3.1}]}, "ground_state": {"method": "r²SCAN", "program": "dft", "energy_above_hull_meV_per_atom": 80}, "notes_on_the_results": {"notes": ["By their coarse meshes of k-points, the list's energies can be several meV off.", "The magnetic order is undecided, since the lowest states are too close to rank with confidence. One of them has opposed spins and no net moment, and the values are for another. DFT often gives a metal weak moments that the real one lacks, so this one's may not be real.", "This is the lowest state found from nine collinear starts. The list's distances and energies, per Sc or Zr atom, are from rougher runs with fewer k-points, on the structure relaxed from parallel spins. With the full k-points, and relaxed only where that promised a gain, the best other state lies 1.5 meV per Sc or Zr atom higher."]}}